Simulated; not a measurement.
{"formula": "Na2UNpN4", "space_group": "P2/m", "property": "altermagnetism and spin splitting", "method": {"name": "r²SCAN", "program": "dft", "known_error": "Its classing of a given order agreed with a second analysis for all 137 antiferromagnets in our tests, so it is as sure as the calculated order and structure."}, "notes": ["The values leave out spin–orbit coupling.", "The remaining notes are on the crystal's structure and ground state.", "A partly filled 5f shell has several states in r²SCAN, and a calculation can end in one that is up to 0.1 eV per atom above the lowest, with another gap and another ranking of the magnetic orders. In our tests against measurement, r²SCAN bound U₂N₃ too strongly, by 0.12 to 0.15 eV per atom, though it had UN's formation energy right.", "The moments on uranium and neptunium are the spins alone, without the orbital moment, which opposes the spin and is usually as large or larger. The real moments on uranium and neptunium, and their order, may be quite different, or they may vanish.", "r²SCAN puts the filled 5f levels of uranium and neptunium too high and the empty ones too low, so the real gap may be much wider than r²SCAN's.", "With spin–orbit coupling a gap in r²SCAN is usually too narrow, so it needn't be nearer the real one than the gap without.", "r²SCAN can choose the wrong magnetic order, or give one to a crystal that really has none."], "values": {"is_altermagnet": false, "largest_spin_moment_within_a_sphere_μB": 2.29}, "structure": {"cell": {"a": 5.975, "b": 3.487, "c": 6.119, "beta": 110.55}, "sites": [["Na", "1a", 0, 0, 0], ["Na", "1f", 0, 0.5, 0.5], ["U", "1e", 0.5, 0.5, 0], ["Np", "1g", 0.5, 0, 0.5], ["N", "2m", 0.3136, 0, 0.7825], ["N", "2n", 0.3204, 0.5, 0.264]], "relaxed_in": "r²SCAN", "starting_structure": "a calculated one from the Alexandria database"}, "ground_state": {"method": "r²SCAN", "program": "dft", "energy_above_hull_meV_per_atom": 1, "magnetic_order": "antiferromagnetic"}, "notes_on_the_results": {"notes": ["In the calculated order, spins are parallel out to 3.49 Å, and opposed in half of the Np–U pairs at 3.52 Å. The real crystal's pattern can be another.", "It isn't an altermagnet, since a translation takes one spin's atoms to the other's, which makes the two spins' bands the same at every k-point. None of the orders that were searched is one."]}}